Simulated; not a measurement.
{"formula": "CsTaBr6", "space_group": "F-43m", "property": "relaxed structure and formation energy", "method": {"name": "r²SCAN+rVV10", "program": "dft"}, "notes": ["A learned potential took the relaxation's first steps, and DFT finished it. No distortion of lower symmetry was looked for, except any that an order of spins or orbitals brings, so the crystal may be unstable against one.", "The values with spin–orbit coupling rest on a further run, with no atom moved. All the others leave it out.", "The hull is built from a list of measured and predicted phases of these elements, in the same method. Most of those were relaxed by a learned potential and then loosely by DFT, which in a few left the potential's cell as it was.", "In our tests the cohesive energies of 22 transition metals missed by 0.4 eV per atom on average, and a compound carries its elements' errors in proportion.", "The formation energy is relative to bcc Cs, bcc Ta and solid Br₂.", "The gap of a halide in r²SCAN+rVV10 is typically 25 to 35% too narrow, by our tests.", "With spin–orbit coupling a gap in r²SCAN+rVV10 is usually too narrow, so it needn't be nearer the real one than the gap without."], "values": {"formation_energy_eV_per_atom": -1.339, "energy_above_hull_meV_per_atom": 31, "cohesive_energy_eV_per_atom": 3.59, "band_gap_eV": 2.15, "gap_is_direct": false, "least_direct_gap_eV": 2.16, "density_g_per_cm3": 4.45, "volume_Å3_per_atom": 36.99, "magnetic_order": "none", "formation_energy_with_spin_orbit_eV_per_atom": -1.337, "band_gap_with_spin_orbit_eV": 2.02, "least_direct_gap_with_spin_orbit_eV": 2.02, "dimensions_of_bonding": 3, "is_polar": false, "nearest_neighbours_Å": {"Ta–Br": 2.52, "Cs–Br": 3.74}, "neighbours": {"Cs": "12 Br at 3.74 Å [CsBr₁₂ cuboctahedron]", "Ta": "6 Br at 2.52 Å [TaBr₆ octahedron]", "Br": "1 Ta at 2.52 Å and 2 Cs at 3.74 Å"}, "lowest_mixture_of_other_formulas": [{"formula": "TaBr5", "space_group": "Pnma", "share_of_atoms": 0.75, "formation_energy_eV_per_atom": -1.05, "structure_is_from": "the Materials Project"}, {"formula": "CsBr", "space_group": "Pm-3m", "share_of_atoms": 0.25, "formation_energy_eV_per_atom": -2.06, "structure_is_from": "the Materials Project"}], "energy_above_that_mixture_meV_per_atom": -36}, "structure": {"cell": {"a": 10.579}, "sites": [["Cs", "4a", 0, 0, 0], ["Ta", "4c", 0.25, 0.25, 0.25], ["Br", "24g", 0.0117, 0.25, 0.25]], "relaxed_in": "r²SCAN+rVV10", "before_relaxation": {"source": "a calculated one, made by putting other elements into a structure from the Materials Project or the Crystallography Open Database and relaxing it with the learned potential PET-OMat", "space_group": "F-43m", "cell": {"a": 11.097}, "sites": [["Cs", "4a", 0, 0, 0], ["Ta", "4c", 0.25, 0.25, 0.25], ["Br", "24g", 0.0213, 0.25, 0.25]]}}, "notes_on_the_results": {"notes": ["The crystal lies 31 meV per atom above another structure of this formula, one built by analogy with a form of CsTaI₆, in space group C2/c. That structure has a formation energy of −1.370 eV per atom and 32.6 Å³ per atom, and is listed with 16 atoms in its primitive cell. On its own mesh of k-points, that structure's gap is 2.3 eV in r²SCAN+rVV10.", "No moments survive from a start with parallel spins.", "The band gap is indirect, from Γ to X. The least direct gap lies at X."], "on_the_method": {"known_error": "On compounds with a large volume per atom in our tests, it missed measured formation enthalpies by 0.06 eV per atom and volumes by 1.7% on average. Its competing phases and elements may have used any of our builds. Put on one zero, their energies agreed within 0.13 meV per atom in nine of ten, but about one magnetic run in fifty ended in another state."}}, "run_times": {"relaxation_and_ground_state": ["r²SCAN+rVV10 single point, 2 runs (8 atoms, 3×3×3 k-mesh): 11 s and 14 s (spin-polarised) on 4 vCPUs (Intel Xeon).", "r²SCAN+rVV10 relaxation, 2 runs (8 atoms, 5 steps): 12 s (3×3×3 k-mesh) and 20 s (5×5×5 k-mesh) on 4 vCPUs (Intel Xeon).", "r²SCAN+rVV10 single point with band energies, 2 runs (8 atoms, 3×3×3 k-mesh): 8 s (bands at 5 k-points) and 13 s (bands at 21 k-points) on 4 vCPUs (Intel Xeon).", "r²SCAN+rVV10+SOC single point with band energies, 2 runs (8 atoms, 3×3×3 k-mesh): 6 s (bands at 9 k-points) and 9 s (with a search for the band edges over many further k-points) on 16 vCPUs.", "Together these used 9.2 vCPU-minutes."]}}